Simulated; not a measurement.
{"material": "amorphous As₁₆Te₈₄", "family": "selector and phase-change alloys", "design": {"base": "Te", "second": "As", "second_percent": 16, "third": null, "third_percent": 0, "fourth": null, "fourth_percent": 0}, "nominal_atomic_percent": {"As": 16.0, "Te": 84.0}, "method": "One cell of this glass. A learned potential (a NEP) made a melt of about 100 atoms at 1400 K. The DFT code then cooled it on r²SCAN+rVV10's own forces, from 1200 to 300 K at 14 K/ps under 0.3 GPa, at Γ, with large-core PAW datasets, a cutoff of 300 eV, a smearing of 0.15 eV, steps of 12 fs and a loose convergence of the electrons. It then relaxed the atoms and the volume at 0 K, with its usual datasets. One cell's values scatter about the glass's. The load was chosen to bring six trial glasses near their measured densities when a learned potential cooled them. So fast a quench leaves more disorder than a real glass has, and the composition may really crystallise or unmix. The DFT code calculated the cells in r²SCAN+rVV10 at Γ, without spin. A cell counts as relaxed if no force is over 0.15 eV/Å. A learned potential proposes how the ions follow a strain or a field, and directions in which it slides are pinned. That can leave one cell's modulus a fifth too high. The moduli are Voigt's averages, an upper bound. Neighbours are counted within 0.4 Å of the sum of their covalent radii but not across four-membered rings, and their means are over the atoms. The mean bond length averages each kind of bond's median. The formation energy is from the elements' crystals, in the same build and at the same cutoff but on their own k-meshes, with no correction. The electrons' responses are plain r²SCAN's. ε∞ and the Born charges are by perturbation theory, on a shifted 2×2×2 mesh. The spectrum is the DFT code's, of independent electrons on a 2×2×2 mesh, with the empty bands raised by HSE06's shift. Tauc's line is fitted where α is 100,000 to 400,000 per cm. The index is at 1550 nm, from that spectrum alone. The index leaves out the defects' absorption, below the Tauc gap or under 0.25 eV in r²SCAN. From that cut up to the foot of the range of Tauc's fit, or to 0.2 eV above the cut if that is higher, ε₂ is capped by a curve of Tauc's form, (1 − cut/E)², which is scaled to meet the spectrum there, so that ε₂ falls to zero with no step. That shape is a choice. The cut, and the share of ε₂ that the cap keeps, are the whole glass's. A nearly gapless cell's index can be a fifth from the others'. In plain r²SCAN this cell's gap is 0.76 eV at Γ, but 0.55 eV on the spectrum's mesh, so a gap at Γ overstates its band gap.", "check_against_measurements": "None of these values has been checked against measurements.", "atoms_in_the_cell": {"As": 16, "Te": 84}, "density_g_per_cm3": 5.456, "youngs_modulus_gpa": null, "mean_coordination": 2.24, "mean_bond_length_angstrom": 2.741, "formation_energy_ev_per_atom": 0.113, "static_dielectric_constant": 27.626, "refractive_index": 4.264, "tauc_gap_ev": 0.77, "bulk_modulus_gpa": null, "shear_modulus_gpa": null, "electronic_dielectric_constant": 15.996, "hse06_gap_between_levels_at_gamma_ev": 1.06, "failures": [], "structure_relaxed_by_dft": {"cubic_cell_side_angstrom": 15.364, "positions_angstrom": {"As": [[14.022, 13.407, 3.07], [3.985, 3.877, 2.017], [1.432, 9.834, 11.182], [3.685, 13.78, 2.124], [4.875, 8.252, 0.92], [4.234, 11.477, 3.085], [0.119, 4.401, 12.668], [14.223, 4.194, 5.071], [13.256, 4.574, 11.514], [0.793, 1.858, 2.361], [2.26, 3.296, 3.739], [11.96, 9.262, 0.515], [2.933, 5.734, 9.472], [0.802, 10.062, 13.63], [7.3, 3.055, 14.571], [8.285, 7.501, 13.504]], "Te": [[1.356, 2.53, 11.289], [3.296, 10.358, 0.928], [5.97, 3.495, 3.729], [9.563, 9.307, 5.717], [4.507, 14.58, 12.928], [4.782, 2.27, 9.277], [6.877, 11.332, 2.062], [6.962, 5.434, 0.305], [15.258, 3.846, 0.873], [9.192, 6.125, 9.918], [14.397, 1.681, 4.312], [6.416, 0.777, 3.633], [12.712, 12.231, 12.748], [10.457, 11.704, 8.997], [12.857, 14.577, 0.993], [4.811, 2.943, 13.719], [6.558, 9.702, 7.608], [1.215, 0.378, 7.664], [7.586, 0.573, 7.887], [7.916, 12.979, 4.138], [9.41, 8.639, 0.97], [13.086, 6.875, 0.384], [11.718, 5.857, 7.993], [6.619, 5.999, 6.7], [2.839, 11.691, 7.201], [1.247, 4.359, 8.041], [10.972, 1.454, 9.216], [10.347, 2.641, 1.384], [10.36, 15.015, 11.627], [7.325, 8.8, 3.442], [8.654, 10.449, 10.723], [7.504, 15.101, 11.859], [10.709, 1.812, 13.3], [12.143, 5.053, 3.628], [14.207, 2.048, 14.341], [4.735, 15.293, 5.785], [6.886, 6.124, 11.663], [5.967, 13.572, 15.167], [15.053, 11.301, 1.886], [14.588, 14.674, 9.161], [10.29, 8.561, 11.966], [8.697, 3.689, 12.433], [9.366, 15.246, 5.817], [0.995, 0.653, 13.399], [7.863, 4.183, 8.398], [1.51, 13.434, 0.74], [9.995, 14.02, 2.568], [7.592, 12.068, 13.316], [11.907, 14.233, 6.558], [11.415, 9.397, 7.857], [12.126, 12.227, 4.533], [1.816, 12.419, 11.048], [3.371, 15.19, 9.371], [8.961, 6.601, 5.343], [13.588, 9.657, 13.181], [12.939, 9.397, 2.968], [6.763, 13.78, 9.452], [2.75, 7.933, 8.068], [5.009, 8.476, 5.013], [1.654, 11.499, 4.636], [1.372, 8.718, 4.626], [11.856, 5.566, 13.58], [4.511, 12.056, 11.712], [6.478, 9.445, 13.377], [3.588, 3.223, 6.982], [8.519, 0.565, 1.043], [13.52, 1.616, 10.308], [14.361, 10.266, 10.165], [3.844, 6.867, 2.918], [4.08, 1.59, 0.633], [5.58, 12.269, 6.667], [0.95, 7.667, 14.82], [11.298, 12.69, 15.063], [13.982, 6.278, 9.657], [14.342, 8.981, 6.048], [3.614, 7.243, 14.183], [4.724, 9.122, 9.608], [11.818, 3.23, 7.062], [9.566, 5.766, 1.236], [10.439, 2.976, 4.294], [1.355, 6.492, 11.452], [15.034, 11.188, 7.584], [0.698, 5.425, 3.542], [2.451, 14.83, 4.231]]}}, "notes_on_the_results": {"why_null": "Values of youngs_modulus_gpa, bulk_modulus_gpa and shear_modulus_gpa that aren't known to be sound are left out."}, "run_times": ["melt and quench on a learned NEP in LAMMPS, and an anneal on PET-MAD-S 1.6, of which only 4 hot melts are used here, 6 runs (100 atoms): 1,145 to 1,517 s each on 4 vCPUs (AMD EPYC).", "r²SCAN+rVV10 dynamics in the DFT code, for one of a quench's four stages, 16 runs (100 atoms): 2,028 to 6,183 s each on 16 vCPUs (AMD EPYC, Intel Xeon).", "r²SCAN+rVV10 relaxation, 4 runs (100 atoms): 224 to 693 s each on 8 vCPUs (AMD EPYC, Intel Xeon).", "r²SCAN+rVV10 elastic constants in the DFT code, with the ions' moves proposed by the learned potential PET-MAD-S 1.6, 4 runs (100 atoms): 237 to 814 s each on 16 vCPUs (AMD EPYC, Intel Xeon).", "r²SCAN optical spectrum and HSE06 levels in the DFT code, 4 runs (100 atoms): 162 to 565 s each on 16 vCPUs (AMD EPYC, Intel Xeon).", "r²SCAN response to a field in the DFT code, 2 runs (100 atoms): 664 to 1,446 s each on 16 vCPUs (AMD EPYC, Intel Xeon).", "r²SCAN+rVV10 force constants in the DFT code, along moves proposed by the learned potential PET-MAD-S 1.6, 2 runs (100 atoms): 150 to 312 s each on 16 vCPUs (AMD EPYC, Intel Xeon)."]}